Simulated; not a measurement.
{"formula": "NaTe3", "space_group": "P-3c1", "property": "spin–orbit splittings at the band edges", "method": {"name": "r²SCAN with spin–orbit coupling", "program": "dft", "known_error": "In our tests on 11 semiconductors with no atom heavier than tellurium, r²SCAN's split-off energies were typically 5% under the measured ones (in Carrier and Wei, arXiv:cond-mat/0403409), while its gaps are usually too narrow, and its spin splittings have had only one test against measurement (Sakano et al., arXiv:1205.3005)."}, "notes": ["The bands, and so the gap, were made self-consistent with spin–orbit coupling, with no atom moved.", "The crystal has an inversion, which with time reversal keeps every level twofold, so no band's spins are split.", "Coordinates of k are in the reciprocal axes of the conventional cell.", "The remaining notes are on the crystal's structure and ground state.", "Without spin–orbit coupling, a narrow gap in r²SCAN+rVV10 of a compound of Sb, Te, Hg or Tl can be too wide as well as too narrow."], "caution": "The crystal's structure or ground state is in some doubt; see the notes after the results.", "values": {"r²SCAN_gap_without_the_coupling_eV": 0.66, "r²SCAN_gap_with_the_coupling_eV": 0.64, "valence_top_at": "M", "conduction_bottom_at": "near k = (0.16, 0, 0.1)", "valence_spin_splitting_meV": 0, "valence_spin_splitting_coefficient_α_eV_Å": 0, "conduction_spin_splitting_meV": 0, "conduction_spin_splitting_coefficient_α_eV_Å": 0}, "structure": {"cell": {"a": 8.992, "c": 21.925}, "sites": [["Na", "4c", 0, 0, 0.1237], ["Na", "4d", "1/3", "2/3", 0.0408], ["Na", "4d", "1/3", "2/3", 0.2922], ["Te", "12g", 0.0071, 0.4819, 0.3779], ["Te", "12g", 0.1345, 0.3364, 0.2069], ["Te", "12g", 0.16, 0.3299, 0.4593]], "relaxed_in": "r²SCAN+rVV10", "starting_structure": "a calculated one from the Materials Project"}, "ground_state": {"method": "r²SCAN+rVV10", "program": "dft", "energy_above_hull_meV_per_atom": 6, "magnetic_order": "none"}, "notes_on_the_results": {"notes": ["Without the coupling, neither edge is a threefold level that lies clear of the other bands, so no split-off energy is given.", "The remaining notes are on the crystal's structure and ground state.", "The crystal lies 6 meV per atom above another structure of this formula, one from the Materials Project in space group P-3c1, which starts out like this one and relaxes to a lower minimum.", "The lower structure of this formula is probably the crystal itself, calculated on other k-points, so the energy above the hull may be only their error."]}, "run_times": {"this_property": ["r²SCAN single point (48 atoms, 9 k-points): 13 s on 4 vCPUs (AMD EPYC).", "r²SCAN single point (48 atoms, 36 k-points): 11 s on 16 vCPUs (AMD EPYC).", "r²SCAN single point with band energies, 4 runs (48 atoms, 36 k-points): from 34 s (bands at 15 k-points) to 70 s (bands at 22 k-points) on 16 vCPUs (Intel Xeon), summing to 3.1 min.", "r²SCAN+SOC single point with band energies (48 atoms, 9 k-points, with a search for the band edges over many further k-points): 2.0 min on 16 vCPUs (Intel Xeon).", "Together these used 85 vCPU-minutes."]}}